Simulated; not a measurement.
{"formula": "TlVSbI6", "space_group": "P312", "property": "magnetic ground state among collinear orders", "method": {"name": "r²SCAN+U+rVV10 (U = 1 eV on V)", "program": "dft", "known_error": "On oxides and halides with a U in our tests, it told rightly whether a magnet has a net moment or is an antiferromagnet in 158 of 184, missed measured ordered moments by 0.3 μB on average, and gave an order to 10 of 11 that really have none. Its competing phases and elements may have used any of our builds. Put on one zero, their energies agreed within 0.13 meV per atom in nine of ten, but about one magnetic run in fifty ended in another state."}, "notes": ["The moments are spins alone, and a site's is that within a sphere whose radius is about 0.4 of its atom's shortest bond.", "The values with spin–orbit coupling rest on a further run, with no atom moved and the spins started along c. All the others leave it out.", "In our tests on five chlorides and bromides, the gap in r²SCAN with a U was up to 1.5 eV too narrow.", "With spin–orbit coupling a gap in r²SCAN+U+rVV10 is usually too narrow, so it needn't be nearer the real one than the gap without."], "caution": "Some of these results are doubtful; see the notes after them.", "values": {"magnetic_order": "antiferromagnetic", "kind_of_order_is_decided_in_this_method": true, "net_moment_μB_per_formula_unit": 0.0, "site_moments_μB": {"V": [2.68, -2.68]}, "with_spin_orbit": {"sizes_of_spin_moments_μB": {"V": 2.68}}, "without_it_on_the_same_k_points": {"sizes_of_spin_moments_μB": {"V": 2.68}}, "list_of_orders": [{"order": "the ground state's order (spins opposed in all of the V–V pairs at 7.39 Å and 2/3 at 7.56 Å)", "energy_meV_per_magnetic_atom": -1.2}, {"order": "spins opposed in none of the V–V pairs at 7.39 Å and 2/3 at 7.56 Å", "energy_meV_per_magnetic_atom": -0.9}, {"order": "spins opposed in all of the V–V pairs at 7.39 Å and none at 7.56 Å", "energy_meV_per_magnetic_atom": -0.2}, {"order": "parallel spins", "energy_meV_per_magnetic_atom": 0}]}, "structure": {"cell": {"a": 7.562, "c": 7.386}, "sites": [["Tl", "1a", 0, 0, 0], ["V", "1d", "1/3", "2/3", 0.5], ["Sb", "1f", "2/3", "1/3", 0.5], ["I", "6l", 0.0159, 0.374, 0.7301]], "relaxed_in": "r²SCAN+U+rVV10 (U = 1 eV on V)", "starting_structure": "a calculated one from the Alexandria database"}, "ground_state": {"method": "r²SCAN+U+rVV10", "program": "dft", "energy_above_hull_meV_per_atom": 48}, "notes_on_the_results": {"notes": ["By their coarse meshes of k-points, the list's energies can be several meV off.", "Spins are opposed in all of the V–V pairs at 7.39 Å and in 2/3 at 7.56 Å. The spins form alternating (101) layers, 4.9 Å apart. With its spins parallel, the net moment is 3.00 μB per formula unit, which counts the spin outside the spheres too. The spins lie 7.4 Å or more apart and hardly couple, so they would be paramagnetic at all but the lowest temperatures.", "This is the lowest state found from five collinear starts. The list's distances and energies, per V, are from rougher runs with fewer k-points, on the structure relaxed from parallel spins. With the full k-points, and relaxed only where that promised a gain, this state lies 1.2 meV per V below parallel spins. Relaxing this order promised next to no gain, so its structure is the one to which the parallel start relaxed. The list leaves out the state without moments, which lies at +3046.", "The ground state's band edges weren't searched for again with spin–orbit coupling, so its gap with that may be too wide."]}}